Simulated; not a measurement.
{"formula": "V3As2", "space_group": "P4/m", "property": "Bader charges", "method": {"name": "r²SCAN, with Bader's analysis of the density", "program": "our DFT code", "known_error": "In our tests on over 100 crystals, our DFT code's and VASP's mean charges of an element differed by 0.01 e in the median, and by about 0.3 e at most, in perchlorates, where our DFT code's match a calculation with all the electrons."}, "notes": ["Sites are numbered by element in the order of the structure's list, and are given only where an element's atoms differ by 0.05 e or more.", "A Bader charge is not an oxidation state: in a salt it's usually smaller, and in an alloy it also counts how the atoms share the space.", "Our own script averages the atoms' charges, and gives any maximum of the density on a bond between two like atoms of a non-metal or metalloid to those atoms.", "Electrons between the atoms, as in an electride, count as an atom's unless the density has a maximum there.", "The remaining notes are on the crystal's structure and ground state.", "r²SCAN can give a metal moments that are too large, or that the real one lacks, and can choose the wrong order.", "r²SCAN's large moments on V made several metals' volumes over 5% too large in our tests."], "values": {"mean_charges_e": {"V": 0.92, "As": -1.37}, "charges_of_unlike_sites_e": {"V1": 0.68, "V2": 0.56, "V3": 1.13, "V4": 0.91, "V5": 0.97}, "mean_basin_volumes_Å3": {"V": 11.2, "As": 20.9}}, "structure": {"cell": {"a": 9.531, "c": 3.319}, "sites": [["V", "1a", 0, 0, 0], ["V", "1d", 0.5, 0.5, 0.5], ["V", "2e", 0, 0.5, 0], ["V", "4j", 0.3146, 0.3736, 0], ["V", "4k", 0.1022, 0.7893, 0.5], ["As", "4j", 0.0875, 0.2546, 0], ["As", "4k", 0.217, 0.548, 0.5]], "relaxed_in": "r²SCAN", "starting_structure": "a measured one from the Crystallography Open Database"}, "ground_state": {"method": "r²SCAN", "program": "our DFT code", "energy_above_hull_meV_per_atom": 1, "magnetic_order": "ferrimagnetic"}, "run_times": {"this_property": ["Our DFT code, r²SCAN single point with Bader charges (20 atoms, 288 k-points, spin-polarised): 67 s on 16 vCPUs (AMD EPYC)."]}}